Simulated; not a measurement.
{"formula": "SrLa2Se3", "space_group": "P-3m1", "property": "plasma frequency and Fermi velocity", "method": {"name": "r²SCAN+rVV10", "program": "The DFT code and BoltzTraP2 26.3.1", "known_error": "In our tests on 28 metals, its plasma frequencies missed the measured ones by 13% in the median and were mostly too high, most of all in the magnets Fe and FeSn, at 1.7 and 2.6 times the measured."}, "notes": ["BoltzTraP2 interpolated the bands from 846 irreducible k-points. The sums over the Fermi surface are at 300 K, without spin–orbit coupling. The plasma frequency is Drude's, unscreened. All electrons are taken to have one mean free path λ, which isn't calculated. Correlations that make electrons heavier are left out."], "values": {"plasma_frequency_eV": 2.85, "rms_fermi_velocity_1e5_m_per_s": 4.75, "resistivity_times_mean_free_path_1e-16_ohm_m2": 30.4, "lowest_plasma_frequency_eV": 1.49, "highest_plasma_frequency_eV": 3.33, "resistivity_times_mean_free_path_along_best_axis_1e-16_ohm_m2": 22.7, "resistivity_times_mean_free_path_along_worst_axis_1e-16_ohm_m2": 96.1}, "structure": {"cell": {"a": 4.328, "c": 10.649}, "sites": [["Sr", "1a", 0, 0, 0], ["La", "2d", "1/3", "2/3", 0.3436], ["Se", "1b", 0, 0, 0.5], ["Se", "2d", "1/3", "2/3", 0.8296]], "relaxed_in": "r²SCAN+rVV10", "starting_structure": "a calculated one from the Open Quantum Materials Database"}, "ground_state": {"method": "r²SCAN+rVV10", "program": "dft", "energy_above_hull_meV_per_atom": 18, "magnetic_order": "none"}, "notes_on_the_results": {"notes": ["The plasma frequency is 3.33 eV in the ab plane and 1.49 along c, with a root mean square of 2.85. On their own k-mesh, these sums have 0.40 states per eV and atom at the Fermi level.", "The resistivity times λ is 22.7 × 10⁻¹⁶ Ω m² in the ab plane and 96.1 along c, with a harmonic mean of 30.4."]}, "run_times": {"this_property": ["r²SCAN+rVV10 single point with band energies (6 atoms, 243 k-points, bands at 68 k-points): 15 s on 4 vCPUs (AMD EPYC).", "r²SCAN+rVV10 single point with band energies, 6 runs (6 atoms, 243 k-points): from 7 s (bands at 119 k-points) to 16 s (bands at 846 k-points) on 16 vCPUs (AMD EPYC), summing to 62 s.", "BoltzTraP2, band interpolation and Boltzmann transport, 4 runs (6 atoms, 3 bands): from 3 s (68 irreducible k-points) to 6 s (846 irreducible k-points) on 4 vCPUs (Intel Xeon), summing to 17 s.", "Together these used 19 vCPU-minutes."]}}